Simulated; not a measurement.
{"formula": "HfTiP2", "space_group": "P6_3mc", "property": "plasma frequency and Fermi velocity", "method": {"name": "r²SCAN", "program": "The DFT code and BoltzTraP2 26.3.1", "known_error": "In our tests on 28 metals, its plasma frequencies missed the measured ones by 13% in the median and were mostly too high, most of all in the magnets Fe and FeSn, at 1.7 and 2.6 times the measured."}, "notes": ["BoltzTraP2 interpolated the bands from 1944 irreducible k-points. The sums over the Fermi surface are at 300 K, without spin–orbit coupling. The plasma frequency is Drude's, unscreened. All electrons are taken to have one mean free path λ, which isn't calculated. Correlations that make electrons heavier are left out."], "structure": {"cell": {"a": 3.591, "c": 12.001}, "sites": [["Hf", "2b", "1/3", "2/3", 0], ["Ti", "2b", "1/3", "2/3", 0.2673], ["P", "2a", 0, 0, 0.3757], ["P", "2b", "1/3", "2/3", 0.6382]], "relaxed_in": "r²SCAN", "starting_structure": "a calculated one from the Open Quantum Materials Database"}, "values": {"plasma_frequency_eV": 2.9, "rms_fermi_velocity_1e5_m_per_s": 3.96, "resistivity_times_mean_free_path_1e-16_ohm_m2": 25.0, "lowest_plasma_frequency_eV": 2.14, "highest_plasma_frequency_eV": 3.22, "resistivity_times_mean_free_path_along_best_axis_1e-16_ohm_m2": 21.4, "resistivity_times_mean_free_path_along_worst_axis_1e-16_ohm_m2": 38.0}, "ground_state": {"method": "r²SCAN", "program": "dft", "energy_above_hull_meV_per_atom": 5, "magnetic_order": "none"}, "notes_on_the_results": {"notes": ["The plasma frequency is 3.22 eV in the ab plane and 2.14 along c, with a root mean square of 2.90. On their own k-mesh, these sums have 0.35 states per eV and atom at the Fermi level.", "The resistivity times λ is 21.4 × 10⁻¹⁶ Ω m² in the ab plane and 38.0 along c, with a harmonic mean of 25.0."]}, "run_times": {"this_property": ["r²SCAN single point with band energies, 2 runs (8 atoms, 484 k-points): 15 s (bands at 63 k-points) and 25 s (bands at 148 k-points) on 4 vCPUs (AMD EPYC).", "r²SCAN single point with band energies, 7 runs (8 atoms, 484 k-points): from 11 s (bands at 350 k-points) to 37 s (bands at 1,944 k-points) on 16 vCPUs (AMD EPYC), summing to 2.1 min.", "BoltzTraP2, band interpolation and Boltzmann transport, 5 runs (8 atoms, 9 bands): from 4 s (148 irreducible k-points) to 28 s (1,944 irreducible k-points) on 4 vCPUs (AMD EPYC), summing to 54 s.", "Together these used 40 vCPU-minutes."]}}